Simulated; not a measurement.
{"formula": "La2Cu4InSn3", "space_group": "P-4m2", "property": "Bader charges", "method": {"name": "r²SCAN, with Bader's analysis of the density", "program": "our DFT code", "known_error": "In our tests on over 100 crystals, our DFT code's and VASP's mean charges of an element differed by 0.01 e in the median, and by about 0.3 e at most, in perchlorates, where our DFT code's match a calculation with all the electrons."}, "notes": ["Sites are numbered by element in the order of the structure's list, and are given only where an element's atoms differ by 0.05 e or more.", "A Bader charge is not an oxidation state: in a salt it's usually smaller, and in an alloy it also counts how the atoms share the space.", "Our own script averages the atoms' charges, and gives any maximum of the density on a bond between two like atoms of a non-metal or metalloid to those atoms.", "Electrons between the atoms, as in an electride, count as an atom's unless the density has a maximum there.", "The values leave out spin–orbit coupling."], "structure": {"cell": {"a": 4.461, "c": 10.735}, "sites": [["La", "2g", 0, 0.5, 0.2388], ["Cu", "1a", 0, 0, 0], ["Cu", "1b", 0.5, 0.5, 0], ["Cu", "2g", 0, 0.5, 0.6358], ["In", "1c", 0.5, 0.5, 0.5], ["Sn", "1d", 0, 0, 0.5], ["Sn", "2g", 0, 0.5, 0.8735]], "relaxed_in": "r²SCAN", "starting_structure": "a calculated one from the Alexandria database"}, "values": {"mean_charges_e": {"La": 1.51, "Cu": -0.45, "In": -0.06, "Sn": -0.39}, "charges_of_unlike_sites_e": {"Cu1": -0.36, "Cu2": -0.36, "Cu3": -0.54, "Sn1": -0.28, "Sn2": -0.44}, "mean_basin_volumes_Å3": {"La": 23.4, "Cu": 17.2, "In": 22.6, "Sn": 25.1}}, "ground_state": {"method": "r²SCAN", "program": "our DFT code", "energy_above_hull_meV_per_atom": 0, "magnetic_order": "none"}, "run_times": {"this_property": ["Our DFT code, r²SCAN single point with Bader charges (10 atoms, 384 k-points): 48 s on 4 vCPUs (AMD EPYC)."]}}